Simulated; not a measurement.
{"formula": "RbCoCr2O8", "space_group": "P-1", "property": "band gap", "method": {"name": "HSE06, without phonons or spin–orbit coupling, but for the values that name the coupling", "program": "dft", "known_error": "In our tests on eight compounds of Cr, Fe, Co or Ni without moments, HSE06's gap was always wider than the measured one, by 0.5 to 2.3 eV, about as much as it lay above plain r²SCAN's."}, "notes": ["If this gap lies between the filled and the empty d levels of Co, HSE06 may overstate it, since in pyrite it sets such levels over 1 eV farther apart than GW does (Zhang and Jiang, 2021, Front. Chem. 9, 747972).", "Coordinates of k are in the reciprocal axes of the conventional cell."], "structure": {"cell": {"a": 4.848, "b": 5.136, "c": 8.354, "alpha": 71.2, "beta": 77.2, "gamma": 62.82}, "sites": [["Rb", "1a", 0, 0, 0], ["Co", "1h", 0.5, 0.5, 0.5], ["Cr", "2i", 0.1708, 0.2284, 0.3133], ["O", "2i", 0.212, 0.559, 0.693], ["O", "2i", 0.2345, 0.8647, 0.3619], ["O", "2i", 0.3063, 0.2985, 0.4496], ["O", "2i", 0.3252, 0.3143, 0.1253]], "relaxed_in": "r²SCAN+U (U = 2.3 eV on Co and 1 eV on Cr)", "starting_structure": "a calculated one from the Open Quantum Materials Database"}, "values": {"band_gap_eV": 3.04, "gap_type": "indirect", "valence_top_at": "zone-boundary point k = (0.5, 0.5, 0.5)", "conduction_bottom_at": "Γ", "least_direct_gap_eV": 3.15, "least_direct_gap_at": "zone-boundary point k = (0.5, 0, 0.5)", "band_gap_with_spin_orbit_eV": 3.04}, "ground_state": {"method": "r²SCAN+U", "program": "dft", "energy_above_hull_meV_per_atom": 37, "band_gap_eV": 1.93, "magnetic_order": "none"}, "notes_on_the_results": {"notes": ["Spin–orbit coupling doesn't change the gap in r²SCAN on this structure, and so is taken not to change HSE06's."]}, "run_times": {"this_property": ["HSE06 single point with band energies (12 atoms, 75 k-points, bands at 8 k-points): 42 s on 16 vCPUs (Intel Xeon).", "r²SCAN single point (12 atoms, 75 k-points): 23 s on 4 vCPUs (Intel Xeon).", "r²SCAN single point (12 atoms, 224 k-points): 10 s on 16 vCPUs (Intel Xeon).", "r²SCAN single point with band energies (12 atoms, 75 k-points, bands at 204 k-points): 5 s on 16 vCPUs (AMD EPYC).", "r²SCAN single point with band energies (12 atoms, 75 k-points, bands at 55 k-points): 30 s on 4 vCPUs (Intel Xeon).", "r²SCAN+SOC single point with band energies (12 atoms, 75 k-points, with a search for the band edges over many further k-points): 21 s on 16 vCPUs (Intel Xeon).", "Together these used 24 vCPU-minutes.", "Of these, the runs added for a hybrid functional (methods run: HSE06) used 11 vCPU-minutes.", "Of these, the runs added for a study of the band edges with spin–orbit coupling (methods run: r²SCAN, r²SCAN+SOC) used 13 vCPU-minutes.", "A calculation may also rest on runs that weren't added for it."]}}